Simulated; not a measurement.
{"step": "CH3N(CH3)CH2C* → CH3N(CH3)CHC* + H*", "face": "NiAl(110)", "about": "Part of a network of reactions for the thermal atomic layer deposition of NiAl on itself. The slab was cut from the crystal at rev-vdW-DF2's lattice (a = 2.881 Å), and is 6.2 Å thick, with its lowest 50% of atoms held and Al and Ni outermost. In rev-vdW-DF2 it had the lowest surface energy of 8 endings of 5 low-index faces that aren't polar, each in its smallest cell, at chemical potentials midway between those of the film's equilibria with its two neighbouring solids. In rev-vdW-DF2's tests of this slab with Cl, CO and an adatom, a finer k-mesh than the energies' moved an energy of adsorption by up to 0.02 eV (1.2%), a wider cell (where the site was the same) by 0.01 eV (1.1%), and more held layers by 0.04 eV (2.9%), where the percentages are of those energies' mean size.", "method": "Plane-wave PAW DFT in our DFT code. rev-vdW-DF2 made the structures and vibrations, from starts that learned potentials proposed, and r²SCAN+rVV10, optB88-vdW and RPBE are single points on those structures. optB88-vdW is close kin to rev-vdW-DF2, so their agreement shows little, and RPBE has no dispersion, so it binds large fragments too weakly. A star marks what is adsorbed. Each fragment is alone in its cell on a clean face, where a film that grows is crowded and rough. Energies are electronic, with no zero-point energy unless they say so. The slab is Al32Ni32, with its lowest 32 atoms held, in a cell of 0.94 nm² by 25 Å, with a dipole correction. Its k-mesh is 2×2 shifted for structures and 3×3 for energies, which are extrapolated from a Gaussian smearing of 0.2 eV. Each energy had a search for lower electronic states. rev-vdW-DF2's also tested for a magnet, and the other methods have spin only where it found one. Wavenumbers are with the slab held still, so by the reduced mass the stretch of a bond to one of its atoms is too low, by up to about half where that atom is much the lighter. Reactants and products are each at their lowest found, and apart, from runs that aren't among those timed here. Atoms count as bonded within 1.22 times the sum of their covalent radii plus 0.1 Å, and hollows of different stacking aren't told apart.", "search": "The learned potential PET-MAD began 18 scans and 40 guesses with the bonds half made, and refined the lowest, which it also tried at 24 other places. Another learned potential climbed from 32 copies of the lowest tops. DFT tried 2 of the lowest paths, and a lower one may exist. Moves between sites and conformers are taken to be faster than the step. One calculator jumped between all these structures, which is the likely cause of any warning on its trajectory's energy.", "known_errors": ["Against 15 barriers of small molecules on Ru, Rh, Ir and NiAl, derived from measurements (three are those of functionals that match molecular beams, one of them RPBE), the mean absolute error was 0.41 eV (46% of the mean size) in rev-vdW-DF2, 0.50 (55%) in r²SCAN+rVV10, 0.35 (39%) in optB88-vdW and 0.16 (18%) in RPBE. On average rev-vdW-DF2 put the 7 from the gas 0.56 eV (77%) too low, the 5 splittings on the surface 0.29 eV (31%) too low and the 3 recombinations 0.28 eV (22%) too high. In rev-vdW-DF2, 29 differences between them of over 0.2 eV (0.87 on average) were 58% off, and 86% had the right sign. So rev-vdW-DF2 missed our pass mark (0.2 eV and 25%, with differences under 50% off and 85% right in sign). RPBE met it. Trends between faces are barely tested. No measured case had a halogen, a precursor or a large ligand, or was on Mo or a silicide.", "A random 162 steps were searched again on PET-MAD alone, about three times as hard and from another seed. In rev-vdW-DF2 its top was over 0.1 eV lower (about 14% of a typical barrier) in 24, and that much higher in 11. Only 10 of the lower ones were converged saddles that lead to the products, and those were at most 0.5 eV lower.", "As a test of the program alone, VASP made r²SCAN+rVV10 single points on the same structures for 1099 steps of smaller fragments without spin. Its barriers differed from our DFT code's by a mean 0.004 eV (0.6% of their mean size), and by at most 0.03."], "outcome": "The top is a saddle that was converged on DFT's forces, with a negative curvature along its mode. DFT relaxations from its two sides gave the structures before and after it. Those could stop at 0.05 eV/Å, so either may be a shelf and no true minimum.", "top_above_the_reactants_eV": {"rev-vdW-DF2": 0.76, "r²SCAN+rVV10": 0.67, "optB88-vdW": 0.85, "RPBE": 0.95, "range": "0.28 eV, 35% of their mean size (0.18 eV without RPBE)"}, "reaction_energy_eV": {"rev-vdW-DF2": 0.02, "r²SCAN+rVV10": -0.13, "optB88-vdW": 0.1, "RPBE": 0.2, "range": "0.33 eV, 293% of their mean size (0.23 eV without RPBE)", "signs": "differ"}, "rates": {"about": "By transition-state theory, at kT/h over the highest in free energy of the top and the two sides, with no tunnelling, diffusion or count of equivalent paths. Where two fragments meet, a constant is per site, and is to be multiplied by both coverages. The adsorbate's atoms vibrate harmonically on a rigid slab, with imaginary modes and those under 50 cm⁻¹ raised to that, which understates the entropy of what is loosely bound.", "°C": [200, 300, 400], "forward": {"rev-vdW-DF2_zero_point_change_to_the_top_eV": -0.16, "rev-vdW-DF2_prefactor_over_the_top_at_300_°C_per_s": "5.7e+12", "log10_rate_constant_per_s": {"rev-vdW-DF2": [6.3, 7.5, 8.3], "r²SCAN+rVV10": [7.3, 8.3, 9.0], "optB88-vdW": [5.3, 6.6, 7.6], "RPBE": [4.2, 5.8, 6.9], "range": [3.1, 2.5, 2.1], "range_without_RPBE": [2.0, 1.7, 1.4]}}, "backward": {"rev-vdW-DF2_zero_point_change_to_the_top_eV": 0.0, "rev-vdW-DF2_prefactor_over_the_top_at_300_°C_per_s": "7.2e+12", "log10_rate_constant_per_s": {"rev-vdW-DF2": [4.9, 6.3, 7.3], "r²SCAN+rVV10": [4.3, 5.9, 6.9], "optB88-vdW": [4.8, 6.2, 7.2], "RPBE": [4.7, 6.2, 7.2], "range": [0.6, 0.4, 0.4], "range_without_RPBE": [0.6, 0.4, 0.4]}}}, "in_rev-vdW-DF2": {"apart": {"CH3N(CH3)CH2C*": "C to 2 Al and 2 Ni; N to 1 Al", "CH3N(CH3)CHC*": "C to 1 Al and 2 Ni; C to 1 Ni; N to 1 Al", "H*": "H to 1 Al and 2 Ni"}, "along_the_path": {"before": {"eV_against_the_top_on_the_structures_mesh": -0.78, "parting_C2–H4_Å": 1.1, "bonded": "C to 2 Al and 2 Ni; N to 1 Al"}, "top": {"eV_against_the_top_on_the_structures_mesh": 0.0, "parting_C2–H4_Å": 1.57, "bonded": "C to 1 Al and 2 Ni; C to 1 Ni; H to 1 Ni; N to 1 Al"}, "after": {"eV_against_the_top_on_the_structures_mesh": -0.71, "parting_C2–H4_Å": 2.7, "bonded": "C to 1 Al and 2 Ni; C to 1 Ni; H to 1 Al and 2 Ni; N to 1 Al"}}, "at_the_top": {"bonds_to_the_slab_Å": {"C1–Ni(s)": [1.91, 2.02], "C1–Al(s)": [1.96], "C2–Ni(s)": [2.14], "H4–Ni(s)": [1.54], "N5–Al(s)": [2.15]}, "own_bonds_Å": {"C1–C2": 1.42, "C2–N5": 1.49, "N5–C6": 1.48, "N5–C10": 1.49}, "bader_charge_e": -1.37, "bader_charges_e": {"C1": -1.08, "C2": 0.16, "N5": -1.1, "C6": 0.29, "C10": 0.27}, "work_function_eV": {"clean": 4.89, "with_it": 3.64}, "d_band_centre_of_the_bonded_atoms_when_clean_eV": -1.53, "largest_move_of_a_slab_atom_Å": 0.36, "wavenumbers_cm-1": "888i 99 121 171 206 223 256 270 329 403 450 465 540 633 651 829 937 1001 1005 1072 1137 1143 1189 1211 1294 1377 1409 1415 1424 1441 1448 1778 2913 2919 2935 2993 2997 3024 3027", "structure_Å": "C1 0.00 0.00 0.90; C2 0.08 -0.99 1.91; H3 -0.58 -0.97 2.79; H4 -0.54 -2.35 1.43; N5 1.47 -1.43 2.22; C6 1.54 -2.70 2.97; H7 1.09 -2.58 3.97; H8 1.02 -3.50 2.43; H9 2.59 -2.99 3.07; C10 2.16 -0.38 3.02; H11 1.72 -0.32 4.03; H12 2.07 0.58 2.51; H13 3.22 -0.65 3.10; Al(s) -1.47 0.97 0.05; Ni(s) -0.69 -1.70 0.05; Ni(s) 1.28 1.05 -0.07; Al(s) 2.02 -1.41 0.15"}}, "run_times": ["a search for a fragment's poses with the learned potential PET-MAD (77 atoms): 466 s on 16 vCPUs (AMD EPYC).", "a search for a step's saddles with the learned potential PET-MAD (77 atoms): 924 s on 16 vCPUs (AMD EPYC).", "rev-vdW-DF2 search for a saddle and its ends in our DFT code, with the learned potential PET-MAD choosing the steps (77 atoms): 1,152 s on 16 vCPUs (Intel Xeon).", "rev-vdW-DF2 relaxation of a slab in our DFT code (64 atoms): 23 s on 16 vCPUs (AMD EPYC).", "rev-vdW-DF2 single point on a slab in our DFT code, with a search for lower electronic states, 3 runs (64 to 77 atoms): 12 to 389 s each on 16 vCPUs (AMD EPYC, Intel Xeon).", "r²SCAN+rVV10 single point on a slab in our DFT code, with a search for lower electronic states, 2 runs (64 to 77 atoms): 68 to 117 s each on 16 vCPUs (AMD EPYC).", "optB88-vdW single point on a slab in our DFT code, with a search for lower electronic states, 2 runs (64 to 77 atoms): 25 to 61 s each on 16 vCPUs (AMD EPYC, Intel Xeon).", "RPBE single point on a slab in our DFT code, with a search for lower electronic states, 2 runs (64 to 77 atoms): 17 to 23 s each on 16 vCPUs (AMD EPYC).", "searches for saddles and their ends with a learned potential, and not DFT (77 atoms): 24 s on one shared H100.", "rev-vdW-DF2 force constants of an adsorbate by finite differences in our DFT code, 3 runs (77 atoms): 249 to 1,013 s each on 16 vCPUs (AMD EPYC, Intel Xeon)."]}